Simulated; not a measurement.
{"formula": "Pd5PtSn2", "space_group": "Pbam", "property": "optical response and colour of a metal", "method": {"name": "r²SCAN", "program": "dft", "known_error": "In our tests on 21 metals, its reflectance near 633 nm missed the measured one by 4 percentage points in the median, but by 19 to 28 in copper, TiN and AuAl₂, and in an earlier test by 38 in VN."}, "notes": ["The spectrum is that of independent particles, without local fields or spin–orbit coupling. The free electrons' damping isn't calculated, but taken as 0.1 eV. The transitions between bands are smeared by 0.1 eV, and their lifetimes, which would smooth peaks and dips, are left out.", "A reflectance is a flat surface's at normal incidence, and the colour is that of its mirror reflection in daylight. They and ε are means over polarisations. The film is free-standing and has that mean ε, and the sunlight is AM1.5G. The sphere is far smaller than the wavelength, and a value for a range is a mean over photon energy.", "The lowest plasmon is taken as the first energy at which ε₁ rises through zero with an ε₂ under 2, or under 5 if that zero is sharp. The strongest peak of energy loss can lie far higher. Over 8 eV ε₁ often grazes zero, so the plasmon can be many eV wide, and another zero could have counted. Its energy hasn't been tested against measurement."], "values": {"unscreened_plasma_energy_of_free_electrons_eV": 1.57, "least_unscreened_plasma_energy_over_polarisations_eV": 1.52, "polarisation_of_plasmon_and_onset": "none, as they are those of the mean ε", "lowest_plasmon_eV": 21.35, "interband_onset_eV": null, "reflectance_percent": {"450 nm": 63, "550 nm": 67, "633 nm": 67, "650 nm": 66}, "permittivity_at_633_nm": {"ε1": -7.3, "ε2": 37}, "interband_ε2": {"0.5 eV": 44, "0.75 eV": 39, "1 eV": 40, "1.25 eV": 54, "1.5 eV": 56, "2 eV": 36, "3 eV": 13, "5 eV": 6.3}, "plasmonic_quality_−ε1/ε2_at_633_nm": 0.19, "colour_CIELAB": {"L*": 85, "a*": -1, "b*": 3, "C*": 3}, "sunlight_absorbed_by_an_opaque_piece_percent": 35, "daylight_through_a_10_nm_film_percent": 14, "width_of_hyperbolic_range_eV": 0.0, "absorption_of_a_small_sphere_in_water_um2_per_um3": {"400 to 700 nm": 12, "700 to 1350 nm": 2.4}, "mean_interband_ε2_from_800_to_2500_nm": 47}, "structure": {"cell": {"a": 5.667, "b": 11.337, "c": 4.001}, "sites": [["Pd", "2a", 0, 0, 0], ["Pd", "4g", 0.0037, 0.2504, 0], ["Pd", "4h", 0.2466, 0.8741, 0.5], ["Pt", "2c", 0, 0.5, 0], ["Sn", "4h", 0.248, 0.6246, 0.5]], "relaxed_in": "r²SCAN", "starting_structure": "a calculated one from the Alexandria database"}, "ground_state": {"method": "r²SCAN", "program": "dft", "energy_above_hull_meV_per_atom": 0, "magnetic_order": "none"}, "notes_on_the_results": {"notes": ["The free electrons' plasma energy is 1.57 eV (1.6 along a, 1.6 along b and 1.5 along c). The mean ε₁ first rises through zero at 0.12 eV, but with an ε₂ of 137 that is too damped to count as a plasmon. The lowest zero that is sharp, or has little loss, is the plasmon at 21.35 eV.", "Up to 8 eV, the mean ε₂ of the transitions between bands has a local peak of 61 at 1.4 eV. It is already over 1 at 0.3 eV, the lowest energy that is looked at, so no onset is given. A clear window, in which it stays under 1 just above the plasmon, is looked for only where the plasmon lies under 5 eV.", "The absorption of a small sphere of it in water has no strong, clear peak between 0.5 and 5 eV, but rises to 63 μm² per μm³ by 5 eV. The sphere's plasmon needs ε₁ near −3.5 and a small ε₂.", "From 4.74 eV to 4.80 eV, ε₁ is negative for one polarisation and positive for another, and that is the widest of several such stretches. But to count as hyperbolic it has to be larger in size than ε₂ in both, and no such range is 0.05 eV wide. Within that stretch it comes nearest at 4.77 eV, where ε is −0.05 + 5.8i along a, −0.10 + 5.8i along b and 0.10 + 5.9i along c."]}, "run_times": {"this_property": ["r²SCAN single point with independent-particle optics (16 atoms, 240 k-points, 120-point k-mesh for the optics, 274 bands, k·p interpolation between the k-points): 3.9 min on 4 vCPUs (AMD EPYC)."]}}